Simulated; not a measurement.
{"formula": "LiTlBi2O6", "space_group": "R3", "property": "orbital make-up of the electronic states", "method": {"name": "r²SCAN, with Löwdin's projections of the states", "program": "our DFT code", "known_error": "In our tests on 61 crystals, our DFT code and VASP agreed within 0.05 eV on a centre and 1 point on a share nine times in ten, but another choice of orbitals often changes a share by 10 to 60% of itself, and typically moves a centre by 0.1 eV, or by 0.3 for an early metal's d and 0.7 for a metal's p."}, "notes": ["Our DFT code projects the states on free atoms' orbitals, made orthogonal by Löwdin's method, and our own script averages over energy, so counts and shares are approximate.", "A shell's centre is the mean energy of the middle 80% of its filled states, over all its element's atoms, and its marks are the means around their 10% and 90% points. Its count includes its share of the bonds, so a formally empty shell has one too.", "What a shell has below the lowest energy that is counted, as in the 2s bands of N, O and F, is left out, so its count can be short.", "Energies are from the valence-band top, and states are counted down to −12 eV, or −17 for Tl 6s and Bi 6s. A shell may have gaps between its marks, so its centre is a mean and needn't be a level. Weight in a distant band can pull a mark far out, and the centre too.", "The shares of the highest filled and the lowest empty state are means over any states that are degenerate with them. Those within 0.3 eV can differ, since a flatter band nearby can outweigh that state.", "The rest of the states lies in shells that aren't named, such as most elements' outer s, or in no orbital, as between the atoms. Most metals' empty p shells aren't projected on, so their neighbours' counts and shares take in part of that weight.", "These states are calculated without spin–orbit coupling, which would split Bi 6p and Tl 6p.", "The remaining notes are on the crystal's structure and ground state.", "The gap in r²SCAN is typically 20 to 30% too narrow, by our tests."], "structure": {"cell": {"a": 5.645, "c": 15.114}, "sites": [["Li", "3a", 0, 0, 0], ["Tl", "3a", 0, 0, 0.4999], ["Bi", "3a", 0, 0, 0.2253], ["Bi", "3a", 0, 0, 0.7114], ["O", "9b", 0.0141, 0.296, 0.6197], ["O", "9b", 0.0321, 0.6917, 0.7806]], "relaxed_in": "r²SCAN", "starting_structure": "a calculated one from the Alexandria database"}, "values": {"filled_shells": {"Tl 6s": {"electrons_per_atom": 0.8, "centre_eV": -6.12, "lower_mark_eV": -6.6, "upper_mark_eV": -4.4}, "Tl 6p": {"electrons_per_atom": 0.7, "centre_eV": -3.66, "lower_mark_eV": -6.5, "upper_mark_eV": -2.3}, "Bi 6s": {"electrons_per_atom": 1.4, "centre_eV": -8.79, "lower_mark_eV": -10.9, "upper_mark_eV": -1.6}, "Bi 6p": {"electrons_per_atom": 1.2, "centre_eV": -4.28, "lower_mark_eV": -6.2, "upper_mark_eV": -2.5}, "O 2p": {"electrons_per_atom": 5.0, "centre_eV": -2.75, "lower_mark_eV": -6.0, "upper_mark_eV": -1.2}}, "shares_within_0.3_eV_of_the_valence_band_top_percent": {"O 2p": 76, "Bi 6s": 19, "Bi 6p": 2, "the rest": 3}, "shares_within_0.3_eV_of_the_conduction_band_bottom_percent": {"O 2p": 54, "Bi 6s": 22, "Bi 6p": 9, "Tl 6s": 5, "Tl 6p": 2, "the rest": 8}, "shares_of_the_highest_filled_state_percent": {"O 2p": 77, "Bi 6s": 20, "Bi 6p": 1, "the rest": 3}, "shares_of_the_lowest_empty_state_percent": {"O 2p": 54, "Bi 6s": 19, "Bi 6p": 8, "Tl 6s": 6, "Tl 6p": 3, "the rest": 10}}, "ground_state": {"method": "r²SCAN", "program": "our DFT code", "energy_above_hull_meV_per_atom": 62, "magnetic_order": "none"}, "run_times": {"this_property": ["Our DFT code, r²SCAN single point with density of states (10 atoms, 6×6×6 k-mesh, 12×12×12 k-mesh for the density of states): 34 s on 16 vCPUs (Intel Xeon)."]}}